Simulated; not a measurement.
{"material": "amorphous Al₂Ba₂O₅ on GaN", "family": "amorphous insulators on GaN and silicon carbide", "design": {"channel": "GaN", "host": "Al", "guest": "Ba", "share": 0.5, "nitrogen": 0}, "what": "one cell of amorphous Al₂Ba₂O₅", "formula": "Al24Ba24O60", "method": "Quenched from the melt with the learned potential PET-MAD, which also gave the vibrations, and relaxed with its cell in r²SCAN (our DFT code). The gap with vibrations is from one snapshot, so its difference from the gap at rest is noisy. A gap is at Γ. It passes over one filled level for every 20 anions, and up to as many empty ones that are spread over fewer than ten atoms. Our DFT code is version 0.2.0, and VASP is version 6.6.1, in our patched build r10. PET-MAD gives forces in two ways, as the gradient of its energy and by a quicker direct prediction, which needn't agree with it. This cell was quenched with the gradient, and the glasses in the method's own check against measurements with the direct forces. The optical permittivity is from r²SCAN in VASP.", "check_against_measurements": {"summary": "Barriers for holes were compared with 18 photoemission values from three groups, mostly of simple oxides on GaN. A change of insulator within one group's values was 0.63 eV off, against 1.03 eV for predicting no change, but among the metal oxides alone it was hardly better than predicting no change. Barriers for electrons failed the same check (1.6 eV off, no better than no change), and oxynitrides, the interface's own dipole and the other properties are unchecked.", "properties": {"barrier for holes": {"bar": "missed, with an error in a change of 0.63 eV, where 0.5 was allowed and predicting no change gives 1.03", "least_change_taken_as_resolved": "0.65 eV"}}, "failed": {"barrier for electrons": "an error in a change of 1.63 eV, against a bar of 0.50 and 1.60 for predicting no change"}}, "known_limit": "Against 12 measured cases on GaN and SiC, ten of this method's conduction edges were within about 0.8 eV, as often high as low. MgO's was about 3 eV too low, and that of an oxide of Al and Ti 1.5 eV too high. So a change in the barrier for electrons between insulators was no better than predicting none.", "caveats": ["By our own rule, a cell is partly crystallised if its cations' strongest Bragg peak is over half a perfect crystal's. Glassy ones have 0.15 to 0.4 of it, and some lie between.", "The hybrid's gaps of these glasses can miss those of real films by about 2 eV either way. Silica's is 9.9 eV against a measured 8.9 (Afanas'ev and Stesmans, 2000), and MgO's barriers on GaN are 2.3 eV for holes and 0.1 for electrons, against a measured 1.2 and 2.8 (Supardan and colleagues, 2019)."], "quench_ps": 13.8, "partly_crystallised": false, "density_g_cm3": 4.303, "optical_permittivity_zz": 2.967, "gap_ev": {"r2scan": 3.45, "hse06": 4.392, "dielectric_dependent_pbe0": 5.885, "dielectric_dependent_pbe0_with_vibrations": 5.683}, "cations": {"Al": {"anions_around": 4.042, "median_bond_angstrom": 1.773}, "Ba": {"anions_around": 5.792, "median_bond_angstrom": 2.726}}, "largest_force_left_ev_angstrom": 0.042, "structure_from_learned_potential": {"lattice_angstrom": [[12.409, 0.0, 0.0], [0.0, 12.409, 0.0], [0.0, 0.0, 12.409]], "sites_fractional": [["Ba", 0.5134, 0.0258, 0.5939], ["O", 0.7359, 0.5726, 0.9553], ["O", 0.8054, 0.646, 0.4914], ["Ba", 0.3276, 0.7996, 0.3419], ["Al", 0.043, 0.2672, 0.2033], ["Ba", 0.5484, 0.0802, 0.2974], ["O", 0.1874, 0.2793, 0.9229], ["Al", 0.1237, 0.7415, 0.0413], ["Al", 0.5293, 0.5608, 0.2454], ["O", 0.0271, 0.7922, 0.4381], ["Al", 0.632, 0.3472, 0.2201], ["O", 0.6324, 0.6581, 0.2484], ["Ba", 0.6923, 0.4575, 0.7811], ["Al", 0.8873, 0.5541, 0.5676], ["Al", 0.9207, 0.8791, 0.9524], ["Al", 0.317, 0.2544, 0.6239], ["Ba", 0.1068, 0.0059, 0.1131], ["Ba", 0.2719, 0.5435, 0.1635], ["Al", 0.7343, 0.1845, 0.7526], ["O", 0.8017, 0.9256, 0.012], ["O", 0.3195, 0.19, 0.7501], ["O", 0.7274, 0.4115, 0.1347], ["O", 0.5097, 0.3948, 0.9165], ["Ba", 0.8503, 0.0973, 0.2925], ["O", 0.1781, 0.6053, 0.3867], ["O", 0.0525, 0.4111, 0.2029], ["Al", 0.2547, 0.2506, 0.0476], ["O", 0.4142, 0.6132, 0.3033], ["O", 0.5782, 0.4451, 0.3109], ["O", 0.0304, 0.227, 0.3397], ["O", 0.4328, 0.7127, 0.5492], ["O", 0.0235, 0.6013, 0.5603], ["O", 0.3139, 0.8849, 0.6652], ["O", 0.9272, 0.4536, 0.0053], ["Ba", 0.6811, 0.9082, 0.8359], ["O", 0.2023, 0.7587, 0.5589], ["Ba", 0.7803, 0.5144, 0.3335], ["O", 0.5896, 0.4118, 0.5628], ["O", 0.1725, 0.2184, 0.1584], ["Al", 0.6179, 0.7975, 0.236], ["O", 0.4957, 0.514, 0.1171], ["Ba", 0.9309, 0.7636, 0.2426], ["O", 0.3916, 0.3742, 0.6579], ["Ba", 0.6308, 0.7539, 0.4944], ["Al", 0.107, 0.6808, 0.4799], ["Ba", 0.9835, 0.2649, 0.9168], ["O", 0.9483, 0.2004, 0.1198], ["Ba", 0.7369, 0.285, 0.4965], ["O", 0.8774, 0.8098, 0.8383], ["Al", 0.3544, 0.9251, 0.8002], ["O", 0.079, 0.9204, 0.6953], ["O", 0.0102, 0.9847, 0.9223], ["Al", 0.5138, 0.3092, 0.6172], ["O", 0.6915, 0.1025, 0.8579], ["O", 0.3458, 0.008, 0.2602], ["Ba", 0.3146, 0.4417, 0.8428], ["O", 0.1485, 0.9791, 0.4934], ["O", 0.5373, 0.8537, 0.3357], ["O", 0.0895, 0.6095, 0.0867], ["O", 0.0204, 0.9657, 0.2911], ["O", 0.2013, 0.2652, 0.547], ["O", 0.4771, 0.9909, 0.7893], ["Al", 0.3263, 0.7373, 0.6343], ["O", 0.997, 0.809, 0.0505], ["O", 0.6063, 0.2293, 0.6921], ["O", 0.6731, 0.0577, 0.1442], ["Ba", 0.0828, 0.4172, 0.4332], ["O", 0.3103, 0.1326, 0.9873], ["Al", 0.0271, 0.9325, 0.426], ["Al", 0.7812, 0.0179, 0.5546], ["Al", 0.7992, 0.5053, 0.0594], ["Ba", 0.7454, 0.2104, 0.0387], ["O", 0.3398, 0.6048, 0.9643], ["O", 0.547, 0.2844, 0.1248], ["Al", 0.9976, 0.5088, 0.1184], ["Ba", 0.4964, 0.1801, 0.8816], ["O", 0.8031, 0.2916, 0.8113], ["Al", 0.7091, 0.9274, 0.1138], ["O", 0.2188, 0.8086, 0.1225], ["Al", 0.2323, 0.152, 0.8549], ["O", 0.3777, 0.8142, 0.8842], ["O", 0.1006, 0.1323, 0.789], ["O", 0.6895, 0.0701, 0.4616], ["Al", 0.4775, 0.3874, 0.0542], ["Ba", 0.9066, 0.7936, 0.6352], ["O", 0.1537, 0.7302, 0.9036], ["Al", 0.1808, 0.8945, 0.6034], ["O", 0.8496, 0.5661, 0.7024], ["O", 0.7483, 0.861, 0.2353], ["Ba", 0.3811, 0.9351, 0.0727], ["O", 0.3066, 0.6523, 0.7424], ["O", 0.912, 0.987, 0.4968], ["Ba", 0.2297, 0.138, 0.3587], ["O", 0.8776, 0.5748, 0.1632], ["Ba", 0.5435, 0.6537, 0.9827], ["O", 0.8874, 0.4285, 0.5], ["O", 0.4332, 0.2088, 0.5448], ["O", 0.8106, 0.1256, 0.6461], ["Al", 0.2892, 0.7019, 0.8762], ["Ba", 0.0298, 0.149, 0.5988], ["Al", 0.0983, 0.991, 0.8153], ["O", 0.7022, 0.2545, 0.2975], ["O", 0.589, 0.8428, 0.0988], ["O", 0.7195, 0.9069, 0.6193], ["Ba", 0.9552, 0.6211, 0.8657], ["O", 0.2387, 0.9946, 0.8493], ["O", 0.3383, 0.3604, 0.0691], ["Ba", 0.4189, 0.5134, 0.4853]]}, "structure_after_r2scan": {"lattice_angstrom": [[12.271, 0.126, -0.142], [0.126, 12.416, -0.074], [-0.142, -0.074, 12.423]], "sites_fractional": [["Ba", 0.5132, 0.0323, 0.6086], ["O", 0.7412, 0.5621, 0.944], ["O", 0.8069, 0.6462, 0.4818], ["Ba", 0.3193, 0.8059, 0.3329], ["Al", 0.0452, 0.2701, 0.207], ["Ba", 0.5484, 0.0706, 0.2909], ["O", 0.1859, 0.2824, 0.9289], ["Al", 0.1266, 0.7429, 0.048], ["Al", 0.5467, 0.5549, 0.2521], ["O", 0.0304, 0.7867, 0.4363], ["Al", 0.6491, 0.3386, 0.2009], ["O", 0.6476, 0.6564, 0.2611], ["Ba", 0.6906, 0.4552, 0.7692], ["Al", 0.8826, 0.5561, 0.5673], ["Al", 0.9223, 0.8894, 0.9592], ["Al", 0.3077, 0.2539, 0.6312], ["Ba", 0.1226, 0.0079, 0.1214], ["Ba", 0.2847, 0.549, 0.1674], ["Al", 0.7329, 0.1854, 0.7441], ["O", 0.8035, 0.9418, 0.0213], ["O", 0.3197, 0.1909, 0.757], ["O", 0.7509, 0.3952, 0.1223], ["O", 0.5056, 0.4123, 0.9097], ["Ba", 0.8647, 0.0969, 0.2958], ["O", 0.1911, 0.5955, 0.4075], ["O", 0.0424, 0.4145, 0.2129], ["Al", 0.2591, 0.2573, 0.0529], ["O", 0.4316, 0.6042, 0.3154], ["O", 0.6103, 0.4351, 0.3001], ["O", 0.0321, 0.2268, 0.3419], ["O", 0.4368, 0.7213, 0.5608], ["O", 0.0216, 0.5996, 0.5624], ["O", 0.3137, 0.8899, 0.6743], ["O", 0.9427, 0.4543, 0.0004], ["Ba", 0.6792, 0.9043, 0.832], ["O", 0.2001, 0.7592, 0.5712], ["Ba", 0.8046, 0.5107, 0.3233], ["O", 0.5735, 0.4102, 0.555], ["O", 0.1799, 0.2302, 0.1657], ["Al", 0.6183, 0.7902, 0.2272], ["O", 0.5076, 0.5178, 0.12], ["Ba", 0.9213, 0.7707, 0.2392], ["O", 0.38, 0.3751, 0.6597], ["Ba", 0.6265, 0.7499, 0.481], ["Al", 0.1102, 0.6774, 0.4885], ["Ba", 0.9807, 0.261, 0.9223], ["O", 0.9554, 0.1936, 0.1245], ["Ba", 0.7183, 0.2893, 0.4783], ["O", 0.8759, 0.8183, 0.8458], ["Al", 0.3535, 0.9278, 0.8101], ["O", 0.0762, 0.9265, 0.7], ["O", 0.0097, 0.9941, 0.9286], ["Al", 0.5023, 0.3106, 0.6148], ["O", 0.6958, 0.098, 0.8442], ["O", 0.3318, 0.0077, 0.2605], ["Ba", 0.3056, 0.4435, 0.8446], ["O", 0.1486, 0.9771, 0.4981], ["O", 0.5239, 0.8499, 0.3118], ["O", 0.0948, 0.613, 0.0961], ["O", 0.0263, 0.9599, 0.2926], ["O", 0.1874, 0.2637, 0.5574], ["O", 0.4765, 0.9918, 0.804], ["Al", 0.329, 0.7434, 0.6445], ["O", 0.0005, 0.817, 0.0571], ["O", 0.6005, 0.2323, 0.6888], ["O", 0.6088, 0.0367, 0.0953], ["Ba", 0.081, 0.4143, 0.4434], ["O", 0.3163, 0.1383, 0.9934], ["Al", 0.0296, 0.9271, 0.4274], ["Al", 0.7763, 0.0167, 0.5473], ["Al", 0.8076, 0.4964, 0.0485], ["Ba", 0.7508, 0.1757, 0.0361], ["O", 0.3353, 0.6053, 0.97], ["O", 0.5576, 0.2885, 0.1024], ["Al", 0.0031, 0.512, 0.1186], ["Ba", 0.5017, 0.1829, 0.8924], ["O", 0.8032, 0.2899, 0.8063], ["Al", 0.6922, 0.9223, 0.1006], ["O", 0.227, 0.8032, 0.1306], ["Al", 0.2333, 0.1554, 0.8616], ["O", 0.3755, 0.8151, 0.8911], ["O", 0.0993, 0.1366, 0.793], ["O", 0.6802, 0.0686, 0.4556], ["Al", 0.4822, 0.3971, 0.0474], ["Ba", 0.9058, 0.7952, 0.6372], ["O", 0.1497, 0.7324, 0.909], ["Al", 0.1796, 0.897, 0.611], ["O", 0.841, 0.5809, 0.6989], ["O", 0.7344, 0.8788, 0.2316], ["Ba", 0.4001, 0.9377, 0.0736], ["O", 0.3103, 0.6547, 0.7485], ["O", 0.9093, 0.983, 0.4915], ["Ba", 0.2307, 0.1402, 0.3713], ["O", 0.8778, 0.5804, 0.1493], ["Ba", 0.5423, 0.6422, 0.9651], ["O", 0.8812, 0.4251, 0.5084], ["O", 0.4198, 0.2068, 0.5461], ["O", 0.8054, 0.1287, 0.6342], ["Al", 0.2866, 0.7041, 0.882], ["Ba", 0.0203, 0.1489, 0.6039], ["Al", 0.0963, 0.997, 0.8213], ["O", 0.7034, 0.2289, 0.2713], ["O", 0.5974, 0.8132, 0.0845], ["O", 0.7183, 0.908, 0.6154], ["Ba", 0.948, 0.6251, 0.8692], ["O", 0.2375, 0.9985, 0.8593], ["O", 0.3434, 0.368, 0.0673], ["Ba", 0.3936, 0.5276, 0.4965]]}, "run_times": ["r²SCAN and HSE06 on the channel's crystal in our DFT code (4 atoms): 11 s on 16 vCPUs (Intel Xeon).", "melt and quench of the insulator on the channel with PET-MAD, 10 runs (285 atoms): 631 to 1,203 s each on 16 vCPUs (AMD EPYC, Intel Xeon).", "r²SCAN relaxation of the stack in our DFT code, 10 runs (375 atoms): 346 to 986 s each on 16 vCPUs (AMD EPYC, Intel Xeon).", "melt, quench and vibrations of the glass with PET-MAD, on its energy's gradient, 6 runs (108 atoms): 2,000 to 3,455 s each on 4 vCPUs (AMD EPYC, Intel Xeon).", "r²SCAN relaxation of the glass in our DFT code, 6 runs (108 atoms): 243 to 555 s each on 16 vCPUs (AMD EPYC, Intel Xeon).", "levels of the glass in our DFT code, once with HSE06 and twice with dielectric-dependent PBE0, 6 runs (108 atoms): 201 to 757 s each on 16 vCPUs (AMD EPYC, Intel Xeon)."]}